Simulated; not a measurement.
{"formula": "BaSrMg2F8", "space_group": "I-4", "property": "Raman spectrum", "method": {"name": "harmonic modes at Γ, from force constants, Born charges and Raman tensors by perturbation theory in r²SCAN, with Placzek's formula for a powder's areas at 532 nm and 300 K, off resonance", "program": "The DFT code, with our own scripts for the modes, their symmetries and their areas", "known_error": "In our tests on 40 insulators, half of 110 measured Raman lines were met within 1.4%, and nine in ten within 7%; the line of largest area was the one that is measured strongest in 8 of 10 crystals (whose spectra we took from memory), and no efficiency was set against a measured one."}, "notes": ["Strongest means of largest area. Widths aren't calculated, and a narrow line may stand taller.", "Only a few kinds of bond are examined in naming a mode's motion, so it may also stretch others.", "Stability away from Γ wasn't calculated.", "The remaining notes are on the crystal's structure and ground state.", "The gap of a halide in r²SCAN is typically 25 to 35% too narrow, by our tests."], "caution": "Some of these results are doubtful; see the notes after them.", "values": {"lines_allowed_by_symmetry": 24, "strongest_line_cm-1": 450, "strongest_line_percent_of_area": 16, "strongest_line_efficiency_1e-9_per_cm_per_sr": 2.9, "total_efficiency_1e-9_per_cm_per_sr": 18, "lines": [{"frequency_cm-1": 67, "symmetry": "E", "area_percent_of_strongest": 5, "kinetic_energy_and_motion": "F 79%, Ba 18%"}, {"frequency_cm-1": 69, "symmetry": "B", "area_percent_of_strongest": 42, "kinetic_energy_and_motion": "F 47%, Mg 30%"}, {"frequency_cm-1": 105, "symmetry": "E", "area_percent_of_strongest": 20, "kinetic_energy_and_motion": "F 48%, Sr 30%"}, {"frequency_cm-1": 124, "symmetry": "A", "area_percent_of_strongest": 40, "kinetic_energy_and_motion": "F 100%; turns MgF₄ groups"}, {"frequency_cm-1": 130, "symmetry": "B", "area_percent_of_strongest": 5, "kinetic_energy_and_motion": "F 84%; bends MgF₄ groups"}, {"frequency_cm-1": 139, "symmetry": "E", "area_percent_of_strongest": 35, "kinetic_energy_and_motion": "F 55%, Ba 18%, Sr 16%"}, {"frequency_cm-1": 157, "symmetry": "A", "area_percent_of_strongest": 3, "kinetic_energy_and_motion": "F 100%; turns MgF₄ groups"}, {"frequency_cm-1": 162, "symmetry": "B", "area_percent_of_strongest": "<1", "kinetic_energy_and_motion": "Ba 44%, F 38%, Mg 18%"}, {"frequency_cm-1": 175, "symmetry": "B", "area_percent_of_strongest": "<1", "kinetic_energy_and_motion": "Sr 62%, F 27%"}, {"frequency_cm-1": 202, "symmetry": "E", "area_percent_of_strongest": 4, "kinetic_energy_and_motion": "F 42%, Sr 29%, Mg 17%"}, {"frequency_cm-1": 204, "symmetry": "A", "area_percent_of_strongest": 82, "kinetic_energy_and_motion": "F 100%; bends MgF₄ groups"}, {"frequency_cm-1": 225, "symmetry": "E", "area_percent_of_strongest": 81, "kinetic_energy_and_motion": "F 77%, Mg 19%"}, {"frequency_cm-1": 230, "symmetry": "B", "area_percent_of_strongest": 78, "kinetic_energy_and_motion": "F 85%"}, {"frequency_cm-1": 246, "symmetry": "E", "area_percent_of_strongest": 21, "kinetic_energy_and_motion": "F 86%"}, {"frequency_cm-1": 276, "symmetry": "E", "area_percent_of_strongest": 22, "kinetic_energy_and_motion": "F 82%; bends MgF₄ groups"}, {"frequency_cm-1": 283, "symmetry": "B", "area_percent_of_strongest": 7, "kinetic_energy_and_motion": "F 87%; bends MgF₄ groups"}, {"frequency_cm-1": 300, "symmetry": "B", "area_percent_of_strongest": 18, "kinetic_energy_and_motion": "F 87%; bends MgF₄ groups"}, {"frequency_cm-1": 319, "symmetry": "A", "area_percent_of_strongest": 3, "kinetic_energy_and_motion": "F 100%; bends MgF₄ groups"}, {"frequency_cm-1": 438, "symmetry": "A", "area_percent_of_strongest": 12, "kinetic_energy_and_motion": "F 100%; stretches Mg–F symmetrically"}, {"frequency_cm-1": 450, "symmetry": "A", "area_percent_of_strongest": 100, "kinetic_energy_and_motion": "F 100%; stretches Mg–F symmetrically"}, {"frequency_cm-1": 476, "symmetry": "B", "area_percent_of_strongest": "<1", "kinetic_energy_and_motion": "F 60%, Mg 40%; stretches Mg–F antisymmetrically"}, {"frequency_cm-1": 506, "symmetry": "B", "area_percent_of_strongest": 13, "kinetic_energy_and_motion": "F 50%, Mg 50%; stretches Mg–F antisymmetrically"}, {"frequency_cm-1": 513, "symmetry": "E", "area_percent_of_strongest": 10, "kinetic_energy_and_motion": "Mg 53%, F 47%; stretches Mg–F antisymmetrically"}, {"frequency_cm-1": 529, "symmetry": "E", "area_percent_of_strongest": 20, "kinetic_energy_and_motion": "Mg 52%, F 48%; stretches Mg–F antisymmetrically"}], "optical_modes_by_where_symmetry_allows_them": {"Raman": "6A", "Raman and infrared": "9B + 9E"}, "mean_electronic_permittivity": 2.08}, "structure": {"cell": {"a": 5.538, "c": 11.938}, "sites": [["Ba", "2a", 0, 0, 0], ["Sr", "2c", 0, 0.5, 0.25], ["Mg", "2b", 0, 0, 0.5], ["Mg", "2d", 0, 0.5, 0.75], ["F", "8g", 0.1442, 0.2478, 0.4137], ["F", "8g", 0.1668, 0.744, 0.8289]], "relaxed_in": "r²SCAN", "starting_structure": "a calculated one from the Alexandria database"}, "ground_state": {"method": "r²SCAN", "program": "dft", "energy_above_hull_meV_per_atom": 88, "magnetic_order": "none"}, "notes_on_the_results": {"notes": ["The line at 204 cm⁻¹ is 82% as strong as the strongest, so a small error could make them change places.", "In the vibration at 450 cm⁻¹, with the largest move of an atom taken as 0.1 Å, the first-order changes of length include +0.05 to +0.10 Å for Mg–F (1.89 Å long), −0.06 to −0.04 Å for Sr–F (2.51 to 2.53 Å long, and changing most at 2.51) and −0.06 to −0.03 Å for Ba–F (2.63 to 2.65 Å long, and changing most at 2.65).", "For the three strongest lines, the sites with at least 15% of the kinetic energy are: F2 (79%) and F1 (21%) in the A line at 450 cm⁻¹; F2 (58%) and F1 (42%) in the A line at 204 cm⁻¹; F2 (39%), F1 (37%) and Mg1 (18%) in the E line at 225 cm⁻¹. An element's sites are numbered in the structure's order.", "Polar modes are given at their transverse frequencies, with only the Raman area that is scattered within about 15 cm⁻¹ of those. Their longitudinal and oblique waves scatter at other frequencies, up to 599 cm⁻¹, and are left out of the lines, the total and the shares."]}, "run_times": {"this_property": ["r²SCAN DFPT Γ-point phonons, permittivity and Born charges with their ground state (12 atoms, 4×4×4 k-mesh, further k-points of its own for the field's response): 35 s on 16 vCPUs (Intel Xeon).", "r²SCAN DFPT Raman tensors and χ⁽²⁾ with their ground state (12 atoms, 3×3×3 k-mesh, 4×4×4 k-mesh for the density and further k-points of its own for the field's response): 25 s on 16 vCPUs (Intel Xeon).", "Together these used 16 vCPU-minutes."]}}